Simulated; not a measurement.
{"formula": "ZnICl", "space_group": "Cmmm", "property": "Bader charges", "method": {"name": "r²SCAN+rVV10, with Bader's analysis of the density", "program": "our DFT code", "known_error": "In our tests on over 100 crystals, our DFT code's and VASP's mean charges of an element differed by 0.01 e in the median, and by about 0.3 e at most, in perchlorates, where our DFT code's match a calculation with all the electrons."}, "notes": ["A Bader charge is not an oxidation state: in a salt it's usually smaller, and in an alloy it also counts how the atoms share the space.", "Our own script averages the atoms' charges, and gives any maximum of the density on a bond between two like atoms of a non-metal or metalloid to those atoms.", "The values leave out spin–orbit coupling.", "The remaining notes are on the crystal's structure and ground state.", "The gap of a halide in r²SCAN+rVV10 is typically 25 to 35% too narrow, by our tests.", "With spin–orbit coupling a gap in r²SCAN+rVV10 is usually too narrow, so it needn't be nearer the real one than the gap without."], "structure": {"cell": {"a": 8.646, "b": 10.657, "c": 4.073}, "sites": [["Zn", "4i", 0, 0.1466, 0], ["I", "4j", 0, 0.2961, 0.5], ["Cl", "4g", 0.196, 0, 0]], "relaxed_in": "r²SCAN+rVV10", "starting_structure": "a calculated one from the Alexandria database"}, "values": {"mean_charges_e": {"Zn": 0.98, "I": -0.37, "Cl": -0.61}, "mean_basin_volumes_Å3": {"Zn": 14.2, "I": 47.1, "Cl": 32.3}}, "ground_state": {"method": "r²SCAN+rVV10", "program": "our DFT code", "energy_above_hull_meV_per_atom": 20, "magnetic_order": "none"}, "run_times": {"this_property": ["Our DFT code, r²SCAN+rVV10 single point with Bader charges (6 atoms, 240 k-points): 12 s on 4 vCPUs (AMD EPYC)."]}}